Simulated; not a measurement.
{"fragment": "Zn(acac)", "formula": "ZnC5H7O2", "abbreviations": {"acac": "acetylacetonate, C5H7O2"}, "face": "Ni(111)", "about": "Part of a network of reactions for the thermal atomic layer deposition of Ni on itself. The slab was cut from the crystal at rev-vdW-DF2's lattice (a = 3.497 Å), and is 6.1 Å thick, with its lowest 50% of atoms held. It's a magnet in rev-vdW-DF2, with up to 0.7 μB on an atom, and the learned potentials that proposed its structures take no spin. In rev-vdW-DF2's tests of this slab with Cl, CO and an adatom, a finer k-mesh than the energies' moved an energy of adsorption by up to 0.01 eV (0.8%), a wider cell (where the site was the same) by 0.007 eV (0.4%), and more held layers by 0.01 eV (0.6%), where the percentages are of those energies' mean size. r²SCAN+rVV10 makes the clean slab a stronger magnet than rev-vdW-DF2 does (0.81 μB an atom against 0.65), and can stand apart on it: counted from CH₄ and H₂, it puts a C atom 0.48 eV higher, against at most 0.13 on the pure metals without spin.", "method": "Plane-wave PAW DFT. rev-vdW-DF2 made the structures and vibrations, from starts that learned potentials proposed, and r²SCAN+rVV10, optB88-vdW and RPBE are single points on those structures. optB88-vdW is close kin to rev-vdW-DF2, so their agreement shows little, and RPBE has no dispersion, so it binds large fragments too weakly. A star marks what is adsorbed. Each fragment is alone in its cell on a clean face, where a film that grows is crowded and rough. Energies are electronic, with no zero-point energy unless they say so. The slab is Ni64, with its lowest 32 atoms held, in a cell of 0.85 nm² by 25 Å, with a dipole correction. Its k-mesh is 2×2 shifted for structures and 3×3 shifted for energies, which are extrapolated from a Gaussian smearing of 0.2 eV. Each energy had a search for lower electronic states. rev-vdW-DF2's also tested for a magnet, and the other methods have spin only where it found one. Free molecules and solids were relaxed in rev-vdW-DF2 too, in cells and meshes of their own, and each method has one cutoff for them and the slab. Atoms count as bonded within 1.22 times the sum of their covalent radii plus 0.1 Å, and hollows of different stacking aren't told apart. Wavenumbers are with the slab held still, so by the reduced mass the stretch of a bond to one of its atoms is too low, by up to about half where that atom is much the lighter.", "search": "The learned potential PET-MAD relaxed 112 starts, which were made by docking it at random sites. It then tried 96 changes to the lowest. Another learned potential relaxed 144 more starts. DFT relaxed 5 of the proposed structures.", "known_errors": ["Against 9 binding energies of H, O and small molecules on Ru, Rh and Ir, derived from measurements, the mean absolute error was 0.33 eV (29% of the mean size) in rev-vdW-DF2, 0.49 (43%) in r²SCAN+rVV10, 0.33 (29%) in optB88-vdW and 0.29 (25%) in RPBE. In rev-vdW-DF2, all of them were too strong. RPBE's error is mostly that of NH₃ and two alkanes, which it binds too weakly or not at all. In rev-vdW-DF2, 7 differences between them of over 0.2 eV (0.61 on average) were 25% off, and 100% had the right sign. So rev-vdW-DF2 missed our pass mark (0.2 eV and 25%, with differences under 50% off and 85% right in sign). Trends between faces are barely tested. No measured case had a halogen, a precursor or a large ligand, or was on Mo or a compound.", "In all 26 whole reactions that were checked against tabulated enthalpies (of metal halides, carbonyls and RuO₄), all four methods put the way from the gaseous precursor to the film too far uphill, by a mean 1.6 to 1.9 eV a molecule (47% to 57% of the mean size). Their spread doesn't show this error, and how it's shared among the steps is unknown.", "A random 75 early fragments were searched again, about three times as hard and from another seed. In rev-vdW-DF2 that found a state over 0.1 eV lower (3% of a mean formation energy) in 6 of them, by at most 0.8 eV. The larger ones among them had had about 50 to 65 starts on PET-MAD, where later ones have 112."], "first_starts_that_became_something_else_on_PET-MAD": {"Zn* + acac*": 7, "Zn(CH3C(O)CC(CH3)O)* + H*": 1}, "formation_energy_eV": {"reaction": "Zn(solid) + 5 CH4(g) + 2 H2O(g) → Zn(acac)* + 8.5 H2(g)", "rev-vdW-DF2": 3.77, "r²SCAN+rVV10": 4.26, "optB88-vdW": 3.51, "RPBE": 5.45, "range": "1.94 eV, 46% of their mean size (0.75 eV without RPBE)", "signs": "agree"}, "in_rev-vdW-DF2": {"bonded": "Zn to 3 Ni; O to 1 Ni", "bonds_to_the_slab_Å": {"Zn1–Ni(s)": [2.43, 2.43, 2.51], "O15–Ni(s)": [2.04]}, "own_bonds_Å": {"C2–C6": 1.51, "Zn1–O7": 1.92, "C6–O7": 1.29, "C6–C8": 1.41, "C8–C10": 1.41, "C10–C11": 1.5, "Zn1–O15": 2.18, "C10–O15": 1.29}, "bader_charge_e": 0.07, "bader_charges_e": {"Zn1": 0.72, "C2": 0.02, "C6": 0.76, "O7": -1.15, "C8": -0.05, "C10": 0.73, "C11": 0.0, "O15": -1.15}, "work_function_eV": {"clean": 5.33, "with_it": 3.95}, "d_band_centre_of_the_bonded_atoms_when_clean_eV": -1.46, "moment_of_the_cell_μB": {"clean": 41.45, "with_it": 40.9}, "largest_move_of_a_slab_atom_Å": 0.18, "wavenumbers_cm-1": "47 50 53 72 82 104 124 129 132 165 174 196 254 285 407 436 536 554 637 657 777 921 935 997 1001 1012 1015 1191 1250 1330 1347 1367 1401 1413 1422 1433 1515 1525 2891 2930 2956 3010 3037 3050 3111", "poses_and_their_eV_above_it_on_the_structures_mesh": [["Zn to 3 Ni; O to 1 Ni", 0.0], ["Zn to 3 Ni; C to 1 Ni", 0.09], ["Zn to 3 Ni; C to 1 Ni (×2); O to 2 Ni", 0.15], ["Zn to 3 Ni; C to 1 Ni (×2); O to 2 Ni", 0.17]], "structure_Å": "Zn1 0.00 0.00 1.95; C2 0.22 -0.13 6.17; H3 0.08 0.95 6.32; H4 0.93 -0.52 6.90; H5 -0.76 -0.60 6.33; C6 0.65 -0.38 4.75; O7 -0.16 0.09 3.86; C8 1.86 -1.06 4.52; H9 2.41 -1.38 5.40; C10 2.44 -1.40 3.28; C11 3.73 -2.14 3.23; H12 4.13 -2.36 4.23; H13 3.60 -3.08 2.67; H14 4.47 -1.54 2.66; O15 1.88 -1.08 2.16; Ni(s) 1.07 0.86 -0.05; Ni(s) -0.21 -1.35 -0.05; Ni(s) -1.40 0.81 0.04; Ni(s) 2.30 -1.33 0.18"}, "run_times": ["a search for a fragment's poses with the learned potential PET-MAD (79 atoms): 931 s on 16 vCPUs (Intel Xeon).", "relaxations with a learned potential, and not DFT (79 atoms): 21 s on one shared H100.", "rev-vdW-DF2 relaxation of a slab, 6 runs (64 to 79 atoms): 78 to 692 s each on 16 vCPUs (AMD EPYC, Intel Xeon).", "rev-vdW-DF2 single point on a slab, with a search for lower electronic states, 4 runs (64 to 79 atoms): 123 to 608 s each on 16 vCPUs (AMD EPYC, Intel Xeon).", "r²SCAN+rVV10 single point on a slab, with a search for lower electronic states, 2 runs (64 to 79 atoms): 859 to 1,534 s each on 16 vCPUs (AMD EPYC, Intel Xeon).", "optB88-vdW single point on a slab, with a search for lower electronic states, 2 runs (64 to 79 atoms): 266 to 463 s each on 16 vCPUs (Intel Xeon).", "RPBE single point on a slab, with a search for lower electronic states, 2 runs (64 to 79 atoms): 187 to 223 s each on 16 vCPUs (Intel Xeon).", "rev-vdW-DF2 force constants of an adsorbate by finite differences in the DFT code, 3 runs (79 atoms): 647 to 1,540 s each on 16 vCPUs (AMD EPYC, Intel Xeon)."]}